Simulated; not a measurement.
{"formula": "SrMg14NiO16", "space_group": "P4/mmm", "property": "band gap", "method": {"name": "HSE06, without phonons or spin–orbit coupling", "program": "dft", "known_error": "In our tests on 44 magnetic insulators of 3d metals, HSE06 missed the measured gap, mostly an edge of absorption, by 0.7 eV on average, and was usually too wide."}, "notes": ["Excitations within a partly filled d shell can absorb light far below this gap.", "The remaining notes are on the crystal's structure and ground state.", "r²SCAN+U can choose the wrong magnetic order, or give one to a crystal that really has none."], "values": {"band_gap_eV": 4.65, "gap_type": null, "least_direct_gap_eV": null, "sizes_of_the_largest_moments_within_atomic_spheres_μB": {"Ni": 1.7}}, "structure": {"cell": {"a": 8.547, "c": 4.337}, "sites": [["Sr", "1a", 0, 0, 0], ["Mg", "2f", 0, 0.5, 0], ["Mg", "4j", 0.2564, 0.2564, 0], ["Mg", "4m", 0.2598, 0, 0.5], ["Mg", "4o", 0.2526, 0.5, 0.5], ["Ni", "1c", 0.5, 0.5, 0], ["O", "1b", 0, 0, 0.5], ["O", "1d", 0.5, 0.5, 0.5], ["O", "2e", 0, 0.5, 0.5], ["O", "4k", 0.2507, 0.2507, 0.5], ["O", "4l", 0.2721, 0, 0], ["O", "4n", 0.2538, 0.5, 0]], "relaxed_in": "r²SCAN+U (U = 2.4 eV on Ni)", "starting_structure": "a calculated one from the Materials Project"}, "ground_state": {"method": "r²SCAN+U", "program": "dft", "energy_above_hull_meV_per_atom": 99, "band_gap_eV": 3.32, "magnetic_order": "antiferromagnetic"}, "notes_on_the_results": {"notes": ["Whether the gap is direct is left open, since the calculated cell, of 64 atoms, is nearly 32 copies of a smaller one, whose bands it folds together."]}, "run_times": {"this_property": ["HSE06 single point with band energies (64 atoms, 2×2×2 k-mesh, bands at 2 k-points, spin-polarised): 83 s on 32 vCPUs (Intel Xeon)."]}}